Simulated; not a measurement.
{"material": "amorphous Si₃N₄", "defect": "Fe in place of Si", "method": "These results are calculated by density functional theory, in the hybrid HSE06 unless a key names another functional. The film is modelled by 6 periodic cells, with no surface, which were chosen from 32 for a low energy, a wide gap and few dangling bonds. First learned NEP potentials quenched them from the melt at about 20 K/ps and a chosen density, with springs against gas molecules, and the learned PET-MAD-S 1.6 annealed those. r²SCAN then aged each by keeping whichever of over 100 local disturbances lowered it, and r²SCAN+rVV10 relaxed it to zero stress. Plain r²SCAN then relaxed its atoms once more. Each site is a random Si atom of a cell. The film only relaxes about the defect, and isn't melted or annealed with it, so an impurity that was there during growth may be bonded otherwise. Our plane-wave PAW DFT code relaxed each charge at fixed volume and spin, first in r²SCAN (500 eV) from distorted starts and from the neighbouring charges' structures, and then in HSE06 (450 eV) from the best of those, at Γ. Spin–orbit coupling and zero-point motion are left out. Charged cells have Kumagai and Oba's correction, and vertical levels that of Gake et al., both in our own code, with the film's dielectric constants from perturbation theory in r²SCAN, at Γ in one to three of its cells.", "known_error": "In our tests, mostly on vacancies, H and main-group guests in oxides and nitrides, a site's thermodynamic level in HSE06 moved by 0.05 eV in VASP at the same structures (root mean square), by 0.2 in a cell four times as large, and by 0.2 with 60% more starts, which moved a mean of six sites by 0.1. Most hardly moved, and a few by 1 eV or more. Those starts moved HSE06's vertical levels by 0.4 eV, and formation energies in both HSE06 and r²SCAN by 0.2, apart from two sites in Si₃N₄. Where we compared them, HSE06's gaps of such cells lay from about 1.5 eV under measured ones (SiO₂ and AlN) to about 1 over (Nb₂O₅), so whether a level near an edge is in a real film's gap isn't settled.", "check_against_measurements": "We found no measured level of an identified defect in an amorphous nitride. In HSE06, eleven vertical levels in amorphous oxides were 0.9 eV from measured absorption, photoemission and detrapping energies (root mean square), which misses our bar of 0.6, though an absorption also has the attraction that these leave out. The error in a change was 1.2 eV, against 2.1 for predicting none. HSE06's thermodynamic levels in two silicate glasses failed against redox potentials in melts: under 80% of pairs were in order, and changes were worse than predicting none. A melt compensates each charge and these cells don't, and the errors follow the defect's charge, by about 1 eV for each unit.", "definitions": "A level is the Fermi level at which two relaxed charges are equal in energy, whatever barrier lies between them. A vertical level keeps the atoms of its first charge, and has no attraction between electron and hole. Each method's edges are its own highest filled and lowest empty levels of the same cell with nothing added. They can be tail states, and they and the film's own traps can lie on the miscoordinated atoms that a fast quench leaves. U is the level at which a charge gains an electron less that at which it loses one. It is given only at sites where every carrier is on or beside the defect, and the spin on the Fe changes in both steps with no bond between anions made or broken, so its mean needn't be the difference of the mean levels. A carrier counts as spread if under about half of it lies in a sphere of 15 atoms' volume. So small a cell can't hold a shallow, hydrogen-like state. A state with no unpaired electron is spin-restricted. Each method has its own state of each charge, which is the lowest that it found, except that one with a spread carrier has to be 0.7 eV lower to count, and one with a carrier trapped elsewhere 0.5 eV. Charges that weren't tried can be lower, as the film itself can trap further carriers. A bond is any contact within 0.45 Å of the covalent radii's sum that no third atom bridges at over 80°. Formation energies have the Fermi level at the method's own valence edge, and exchange atoms with bcc Fe and Si. They leave out what the glass itself gained, where undoing the defect shows a gain. If the Fe held all the change, its formal valence would be the charge plus 4. An atom's spin or share is that in its Voronoi cell.", "charges_tried": ["+1", "0", "−1", "−2", "−3"], "site": "5 of 6", "place_angstrom": [3.59, 2.8, 2.58], "bonds_of_the_Si_that_was_there_in_r2scan": "N at 1.72, N at 1.73, N at 1.73, N at 1.76 Å", "the_host_cells_atoms_by_number_of_bonds_in_r2scan": {"N": {"3": 62, "4": 2}, "Si": {"4": 46, "5": 2}}, "structure_before_relaxing_made_from_the_r2scan_host": {"lattice_angstrom": [[10.525, -0.231, 0.111], [-0.231, 10.888, -0.115], [0.111, -0.115, 10.634]], "positions_angstrom": {"N1": [6.14, 2.13, 5.63], "N2": [4.15, 8.65, 9.41], "N3": [0.0, 9.87, 6.11], "N4": [9.1, 1.1, 1.69], "N5": [2.66, 4.14, 2.03], "N6": [0.7, 3.73, 5.88], "N7": [0.6, 5.98, 2.21], "N8": [2.1, 9.37, 7.78], "N9": [10.3, 8.04, 4.06], "N10": [5.44, 8.87, 4.57], "N11": [0.12, 5.37, 7.87], "N12": [2.52, 6.54, 8.42], "N13": [10.25, 6.74, 10.46], "N14": [2.95, 8.1, 3.12], "N15": [2.86, 10.4, 5.28], "N16": [4.92, 2.4, 8.09], "N17": [0.61, 7.28, 6.35], "N18": [9.26, -0.08, 9.71], "N19": [9.66, 2.34, 9.97], "N20": [4.09, 3.38, 10.2], "N21": [3.01, 10.22, 1.38], "N22": [3.93, 6.18, 0.25], "N23": [1.98, 7.76, 0.43], "N24": [7.97, 9.68, 3.12], "N25": [8.22, 8.2, 5.68], "N26": [0.35, 0.19, 3.72], "N27": [6.12, 10.61, 1.55], "N28": [1.26, 1.12, 6.49], "N29": [5.15, 4.62, 6.05], "N30": [10.47, 2.83, 3.38], "N31": [7.03, 5.16, 3.85], "N32": [1.1, 1.26, 0.99], "N33": [8.49, 5.02, 9.68], "N34": [3.44, 2.35, 5.84], "N35": [2.41, 1.85, 3.49], "N36": [1.78, 5.57, 4.56], "N37": [8.13, 8.81, 0.47], "N38": [6.83, 9.54, 8.66], "N39": [6.42, 5.4, 0.99], "N40": [5.69, 7.95, 1.97], "N41": [5.95, 7.3, 7.39], "N42": [8.55, 3.98, 1.61], "N43": [3.24, 7.78, 5.89], "N44": [8.38, 3.35, 5.62], "N45": [6.32, 7.19, 10.03], "N46": [8.67, 6.76, 2.26], "N47": [4.72, 10.14, 7.23], "N48": [7.15, 2.58, 10.06], "N49": [4.84, 0.74, 3.73], "N50": [4.03, 1.66, 1.36], "N51": [7.44, 1.88, 3.26], "N52": [3.21, 0.65, 9.47], "N53": [7.64, 5.71, 6.67], "N54": [7.04, 10.66, 5.75], "N55": [5.97, 4.81, 8.76], "N56": [2.23, 3.36, 8.13], "N57": [9.67, 5.49, 4.77], "N58": [7.55, 1.21, 7.78], "N59": [4.93, 3.42, 3.47], "N60": [4.44, 6.27, 3.86], "N61": [1.66, 4.91, 10.36], "N62": [8.75, 7.65, 8.43], "N63": [0.15, 9.09, 1.59], "N64": [9.34, 1.27, 5.51], "Si65": [6.0, 5.54, 7.22], "Si66": [1.6, 10.38, 6.49], "Si67": [8.34, 9.19, 9.41], "Si68": [9.95, 9.41, 3.14], "Si69": [3.11, 4.68, 0.42], "Si70": [2.07, 8.8, 1.75], "Si71": [3.39, 1.04, 4.69], "Si72": [2.76, 0.76, 0.57], "Si73": [5.68, 3.25, 9.38], "Si74": [6.94, 5.61, 9.91], "Si75": [6.44, 10.62, 7.35], "Si76": [1.4, 4.75, 3.05], "Si77": [4.68, 0.23, 2.08], "Si78": [8.56, 3.54, 10.53], "Si79": [7.62, 5.35, 2.2], "Si80": [7.73, 0.42, 2.46], "Si81": [8.31, 1.43, 9.26], "Si82": [0.03, 0.45, 5.46], "Si83": [3.52, 10.02, 8.53], "Si84": [10.05, 1.04, 0.24], "Si85": [0.92, 6.4, 0.55], "Si86": [4.72, 7.88, 3.34], "Si87": [3.43, 2.38, 8.95], "Si88": [5.4, 6.75, 0.8], "Si89": [5.9, 2.08, 3.99], "Si90": [7.67, 7.37, 7.05], "Si91": [4.92, 2.91, 6.47], "Si92": [7.75, 1.63, 6.09], "Si93": [7.14, 9.31, 4.81], "Si94": [3.21, 7.25, 9.87], "Si95": [9.61, 6.15, 8.97], "Si96": [9.91, 2.84, 5.18], "Si97": [9.41, 7.81, 1.01], "Si98": [4.15, 9.3, 5.74], "Si99": [8.1, 4.95, 5.23], "Si100": [0.47, 5.53, 5.91], "Si101": [5.34, 4.91, 4.3], "Si102": [8.87, 2.61, 2.54], "Si103": [2.08, 7.7, 7.17], "Si104": [0.91, 1.52, 2.78], "Si105": [9.96, 6.51, 3.39], "Si106": [2.89, 6.87, 4.43], "Si107": [6.92, 9.07, 1.65], "Si108": [1.61, 4.97, 8.63], "Si109": [10.02, 8.13, 5.72], "Si110": [5.72, 8.21, 8.82], "Si111": [1.89, 2.71, 6.55], "Fe112": [3.59, 2.8, 2.58]}}, "gap_in_hse06_ev": 4.1, "gap_in_r2scan_ev": 3.12, "levels": [{"charges": "+1/0", "above_valence_edge_in_hse06_ev": 0.19, "below_conduction_edge_in_hse06_ev": 3.91, "above_valence_edge_in_r2scan_ev": -0.13}, {"charges": "0/−1", "above_valence_edge_in_hse06_ev": 0.67, "below_conduction_edge_in_hse06_ev": 3.43, "above_valence_edge_in_r2scan_ev": 0.62, "notes_on_hse06": ["Here the spin changes on the atoms beside the Fe, and hardly on the Fe itself."]}, {"charges": "−1/−2", "above_valence_edge_in_hse06_ev": 3.08, "below_conduction_edge_in_hse06_ev": 1.03, "above_valence_edge_in_r2scan_ev": 2.31}, {"charges": "−2/−3", "above_valence_edge_in_hse06_ev": 3.65, "below_conduction_edge_in_hse06_ev": 0.46, "above_valence_edge_in_r2scan_ev": 3.13}], "vertical_levels": [{"from_charge": "+1", "to_charge": "0", "above_valence_edge_in_hse06_ev": 1.11, "below_conduction_edge_in_hse06_ev": 2.99}, {"from_charge": "0", "to_charge": "−1", "above_valence_edge_in_hse06_ev": 1.44, "below_conduction_edge_in_hse06_ev": 2.67}, {"from_charge": "−1", "to_charge": "−2", "above_valence_edge_in_hse06_ev": 3.64, "below_conduction_edge_in_hse06_ev": 0.46}, {"from_charge": "−2", "to_charge": "−1", "above_valence_edge_in_hse06_ev": 1.67, "below_conduction_edge_in_hse06_ev": 2.44}, {"from_charge": "−2", "to_charge": "−3", "above_valence_edge_in_hse06_ev": 4.24, "below_conduction_edge_in_hse06_ev": -0.14, "notes_on_hse06": ["Here it lies within the conduction band."]}, {"from_charge": "−3", "to_charge": "−2", "above_valence_edge_in_hse06_ev": 3.03, "below_conduction_edge_in_hse06_ev": 1.07}], "u_by_charge_in_hse06_ev": {"−2": 0.57}, "states_in_hse06": [{"charge": "+1", "unpaired_electrons": 3, "carriers": "on or beside the defect", "lowest_of_the_charges_tried_at_fermi_levels": "below 0.19 eV", "formation_energy_in_r2scan_ev": 4.49, "correction_included_in_hse06_ev": 0.26, "bonds_of_the_added_Fe": "N at 1.83, N at 1.85, N at 1.86, N at 1.94, N at 2.12 Å", "atoms_with_most_spin": [{"atom": "Fe112", "spin": 3.41}, {"atom": "N50", "spin": -0.35, "from_the_added_atom_angstrom": 1.9, "bonds": "Si at 1.75, Si at 1.77, Fe at 1.94 Å"}, {"atom": "N20", "spin": -0.31, "from_the_added_atom_angstrom": 3.2, "bonds": "Si at 1.75, Si at 1.77, Si at 1.84 Å"}, {"atom": "N59", "spin": 0.13, "from_the_added_atom_angstrom": 1.9, "bonds": "Si at 1.70, Si at 1.71, Fe at 1.85 Å"}], "other_minima": [{"uncorrected_energy_over_this_in_hse06_ev": 0.03, "unpaired_electrons": 5, "carriers": "some trapped elsewhere in the film"}, {"uncorrected_energy_over_this_in_hse06_ev": 0.16, "unpaired_electrons": 3}, {"uncorrected_energy_over_this_in_hse06_ev": 0.33, "unpaired_electrons": 1}], "unpaired_electrons_tried_in_either_method": [1, 3, 5], "starts": {"HSE06": 9, "r²SCAN": 18}, "largest_force_ev_per_angstrom": 0.025, "relaxed_positions_of_atoms_that_moved_over_0.15_angstrom": {"N35": [2.27, 1.73, 3.46], "N49": [4.69, 1.05, 3.51], "N50": [3.99, 1.65, 1.12], "N59": [5.13, 3.59, 3.43], "Si77": [4.7, 0.24, 1.93], "Fe112": [3.66, 2.72, 2.71]}}, {"charge": "0", "unpaired_electrons": 4, "carriers": "on or beside the defect", "lowest_of_the_charges_tried_at_fermi_levels": "above 0.19 eV and below 0.67 eV", "formation_energy_in_r2scan_ev": 4.36, "bonds_of_the_added_Fe": "N at 1.87, N at 1.89, N at 1.91, N at 1.92 Å", "atoms_with_most_spin": [{"atom": "Fe112", "spin": 4.02}, {"atom": "N50", "spin": -0.5, "from_the_added_atom_angstrom": 1.9, "bonds": "Si at 1.76, Si at 1.77, Fe at 1.91 Å"}, {"atom": "N59", "spin": 0.2, "from_the_added_atom_angstrom": 1.9, "bonds": "Si at 1.69, Si at 1.69, Fe at 1.87 Å"}, {"atom": "N5", "spin": 0.15, "from_the_added_atom_angstrom": 1.9, "bonds": "Si at 1.64, Si at 1.71, Fe at 1.89 Å"}], "other_minima": [{"uncorrected_energy_over_this_in_hse06_ev": -0.06, "unpaired_electrons": 6, "carriers": "some trapped elsewhere in the film"}, {"uncorrected_energy_over_this_in_hse06_ev": 0.07, "unpaired_electrons": 4}, {"uncorrected_energy_over_this_in_hse06_ev": 0.07, "unpaired_electrons": 2}, {"uncorrected_energy_over_this_in_hse06_ev": 0.55, "unpaired_electrons": 0}], "unpaired_electrons_tried_in_either_method": [0, 2, 4, 6], "starts": {"HSE06": 5, "r²SCAN": 17}, "largest_force_ev_per_angstrom": 0.035, "relaxed_positions_of_atoms_that_moved_over_0.15_angstrom": {"N5": [2.76, 4.4, 2.03], "N30": [10.32, 2.69, 3.39], "N31": [7.07, 5.3, 3.88], "N35": [2.3, 1.75, 3.45], "N49": [4.77, 0.83, 3.61], "N50": [4.01, 1.58, 1.2], "N59": [5.11, 3.52, 3.53], "N64": [9.36, 1.31, 5.67], "Si76": [1.65, 5.07, 3.04]}}, {"charge": "−1", "unpaired_electrons": 5, "carriers": "on or beside the defect", "lowest_of_the_charges_tried_at_fermi_levels": "above 0.67 eV and below 3.08 eV", "formation_energy_in_r2scan_ev": 4.98, "correction_included_in_hse06_ev": 0.16, "bonds_of_the_added_Fe": "N at 1.90, N at 1.90, N at 1.91, N at 1.97 Å", "atoms_with_most_spin": [{"atom": "Fe112", "spin": 4.08}, {"atom": "N50", "spin": 0.18, "from_the_added_atom_angstrom": 1.9, "bonds": "Si at 1.69, Si at 1.71, Fe at 1.90 Å"}, {"atom": "N59", "spin": 0.18, "from_the_added_atom_angstrom": 1.9, "bonds": "Si at 1.69, Si at 1.69, Fe at 1.90 Å"}, {"atom": "N35", "spin": 0.15, "from_the_added_atom_angstrom": 2.0, "bonds": "Si at 1.66, Si at 1.70, Fe at 1.97 Å"}], "unpaired_electrons_tried_in_either_method": [1, 3, 5], "starts": {"HSE06": 1, "r²SCAN": 16}, "largest_force_ev_per_angstrom": 0.028, "relaxed_positions_of_atoms_that_moved_over_0.15_angstrom": {"N5": [2.76, 4.39, 2.02], "N30": [10.33, 2.69, 3.39], "N50": [4.12, 1.52, 1.15], "N59": [5.12, 3.5, 3.53], "Si76": [1.65, 5.03, 3.03]}}, {"charge": "−2", "unpaired_electrons": 4, "carriers": "on or beside the defect", "lowest_of_the_charges_tried_at_fermi_levels": "above 3.08 eV and below 3.65 eV", "formation_energy_in_r2scan_ev": 7.29, "correction_included_in_hse06_ev": 0.69, "bonds_of_the_added_Fe": "N at 1.91, N at 1.93, N at 1.97, N at 2.01 Å", "atoms_with_most_spin": [{"atom": "Fe112", "spin": 3.83}, {"atom": "Si76", "spin": -0.26, "from_the_added_atom_angstrom": 2.6, "bonds": "N at 1.65, N at 1.72, N at 1.75 Å"}, {"atom": "N59", "spin": 0.14, "from_the_added_atom_angstrom": 1.9, "bonds": "Si at 1.68, Si at 1.68, Fe at 1.93 Å"}, {"atom": "N50", "spin": 0.11, "from_the_added_atom_angstrom": 2.0, "bonds": "Si at 1.69, Si at 1.69, Fe at 2.01 Å"}], "unpaired_electrons_tried_in_either_method": [0, 2, 4], "starts": {"HSE06": 1, "r²SCAN": 17}, "largest_force_ev_per_angstrom": 0.012, "relaxed_positions_of_atoms_that_moved_over_0.15_angstrom": {"N4": [8.95, 1.05, 1.62], "N5": [3.01, 4.71, 1.97], "N22": [4.04, 6.25, 0.0], "N26": [0.16, 0.13, 3.75], "N30": [10.24, 2.61, 3.4], "N35": [2.22, 1.69, 3.54], "N36": [1.86, 5.71, 4.63], "N59": [5.04, 3.51, 3.56], "N60": [4.51, 6.36, 3.99], "N64": [9.35, 1.31, 5.71], "Si69": [3.22, 4.78, 0.32], "Si76": [1.79, 4.97, 3.05], "Si104": [0.76, 1.47, 2.82], "Si106": [2.97, 6.97, 4.53], "Fe112": [3.42, 2.98, 2.65]}}, {"charge": "−3", "unpaired_electrons": 3, "carriers": "on or beside the defect", "lowest_of_the_charges_tried_at_fermi_levels": "above 3.65 eV", "formation_energy_in_r2scan_ev": 10.42, "correction_included_in_hse06_ev": 1.67, "bonds_of_the_added_Fe": "N at 1.93, N at 1.99, N at 2.05, N at 2.07 Å", "atoms_with_most_spin": [{"atom": "Fe112", "spin": 3.37}, {"atom": "Si76", "spin": -0.42, "from_the_added_atom_angstrom": 2.5, "bonds": "N at 1.68, N at 1.76, N at 1.78 Å"}], "other_minima": [{"uncorrected_energy_over_this_in_hse06_ev": 0.07, "unpaired_electrons": 5, "carriers": "some trapped elsewhere in the film"}], "unpaired_electrons_tried_in_either_method": [1, 3, 5], "starts": {"HSE06": 2, "r²SCAN": 15}, "largest_force_ev_per_angstrom": 0.018, "relaxed_positions_of_atoms_that_moved_over_0.15_angstrom": {"N4": [8.94, 1.04, 1.6], "N5": [3.08, 4.84, 2.0], "N22": [4.06, 6.25, -0.05], "N26": [0.13, 0.13, 3.76], "N30": [10.2, 2.57, 3.41], "N31": [7.08, 5.3, 3.87], "N35": [2.22, 1.65, 3.5], "N36": [1.86, 5.75, 4.65], "N59": [5.06, 3.52, 3.52], "N60": [4.52, 6.37, 4.03], "N64": [9.35, 1.32, 5.74], "Si69": [3.24, 4.78, 0.36], "Si76": [1.79, 4.92, 3.07], "Si102": [8.74, 2.51, 2.55], "Si104": [0.75, 1.46, 2.81], "Si106": [2.97, 6.97, 4.54], "Fe112": [3.32, 3.02, 2.58]}}]}